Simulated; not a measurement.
{"formula": "La2Si2O7", "space_group": "P-1", "property": "point defect", "of": {"defect": "N on O's site", "site": ["O", "2i", 0.2995, 0.9035, 0.9827]}, "method": {"name": "r²SCAN supercell at one k-point, searched from several starting structures in PBEsol, relaxed in VASP, given its energies by single points in our DFT code, corrected for its size, and set against HSE06's band edges, with VASP's changes of energy in a larger supercell of 176 atoms", "program": "VASP 6.6.1 for the supercells' structures, with our DFT code for their energies, our DFT code for the band edges and the permittivity, and pydefect 0.10.1 for the correction", "known_error": "Twenty-four acceptors' levels were 0.26 eV from measured ones on average, and mostly too deep; formation energies were 0.5 eV off for Schottky and Frenkel pairs, nearly all in halides, and a like calculation of neutral oxygen vacancies was 0.8 eV off; those tests had no larger supercell, with which 21 acceptors' error fell from 0.22 to 0.16 eV. All those tests but the oxygen vacancies' had VASP's energies for the supercells, and not our DFT code's. The cells weren't relaxed again in our DFT code, which would usually change the energies only slightly. A capture's relaxation and emission peak are more sensitive to that."}, "notes": ["The remaining notes are on the crystal's structure and ground state.", "The gap in r²SCAN is typically 20 to 30% too narrow, by our tests."], "caution": "Some of these results are doubtful; see the notes after them.", "structure": {"cell": {"a": 6.82, "b": 6.875, "c": 12.517, "alpha": 82.84, "beta": 88.3, "gamma": 88.88}, "sites": [["La", "2i", 0.0809, 0.3337, 0.1558], ["La", "2i", 0.2377, 0.7152, 0.3517], ["La", "2i", 0.3226, 0.2631, 0.8615], ["La", "2i", 0.3692, 0.8671, 0.6394], ["Si", "2i", 0.1625, 0.8141, 0.0885], ["Si", "2i", 0.1634, 0.1942, 0.4118], ["Si", "2i", 0.2268, 0.3956, 0.6068], ["Si", "2i", 0.4302, 0.7844, 0.8962], ["O", "2i", 0.0037, 0.3266, 0.9517], ["O", "2i", 0.0182, 0.8663, 0.6546], ["O", "2i", 0.0608, 0.9817, 0.1499], ["O", "2i", 0.0766, 0.4155, 0.7086], ["O", "2i", 0.0926, 0.2832, 0.5242], ["O", "2i", 0.2937, 0.6384, 0.8385], ["O", "2i", 0.2974, 0.3521, 0.3363], ["O", "2i", 0.2995, 0.9035, 0.9827], ["O", "2i", 0.3035, 0.5971, 0.5423], ["O", "2i", 0.3085, 0.67, 0.1655], ["O", "2i", 0.3072, 0.0053, 0.447], ["O", "2i", 0.3804, 0.3151, 0.045], ["O", "2i", 0.4026, 0.2505, 0.6531], ["O", "2i", 0.4886, 0.9621, 0.8039]], "relaxed_in": "r²SCAN", "starting_structure": "a measured one from the Crystallography Open Database"}, "values": {"host_band_gap_eV": 6.84, "stable_charges": null, "transition_levels": [{"charges": "+3/+2", "above_valence_band_eV": 1.23, "below_conduction_band_eV": 5.61}, {"charges": "+2/+1", "above_valence_band_eV": null, "below_conduction_band_eV": null}, {"charges": "+1/0", "above_valence_band_eV": null, "below_conduction_band_eV": null}, {"charges": "0/-1", "above_valence_band_eV": 2.18, "below_conduction_band_eV": 4.66}], "formation_energy_with_fermi_level_at_valence_band_top_eV": {"+3": -2.66, "+2": -1.43, "+1": null, "0": 2.14, "-1": 4.32}, "formation_energy_with_fermi_level_in_mid_gap_eV": 0.9, "growth_for_these_energies": {"favours_the_defect": "most", "chemical_potentials_from_elements_at_0_K_eV": {"N": -1.03, "O": -3.97}, "in_equilibrium_with": ["N₂ gas at 1000 K and 1 bar", "solid La₂SiO₅ from the Materials Project", "solid Si₃N₄ from the Materials Project"]}, "unpaired_electrons": {"+3": 0, "+2": 1, "+1": 0, "0": 1, "-1": 0}, "capture_of_a_carrier": {"charge_before": 0, "captures": "electron", "zero_phonon_line_eV": 4.66, "relaxation_energy_eV": null, "mean_phonon_energy_meV": null, "huang_rhys_factor": null, "classical_barrier_to_nonradiative_capture_eV": null, "emission_peak_if_radiative_eV": null, "emission_width_at_300_K_eV": null}}, "ground_state": {"method": "r²SCAN", "program": "our DFT code", "energy_above_hull_meV_per_atom": 0, "magnetic_order": "none"}, "notes_on_the_results": {"notes": ["Charges from +3 to −1 were calculated, in a supercell of 88 atoms whose images lie 9.6 Å apart. There, at one mean-value k-point, away from Γ, VASP relaxed 105 defect structures with PBEsol, and then, with r²SCAN, the best at each charge that the defect held. A relaxation stops, often at its first step in the second functional, once it is predicted to gain under 4 meV more in the first or 8 meV in the second, and that gain is counted. One that runs out of steps may have up to 50 meV left. The size correction (after Kumagai and Oba) uses a static permittivity of 12.8 to 15.3 by axis. Each of three sites of O had its own search through the charges. The numbers here are for the site O8, on which the defect costs least in r²SCAN, to within 0.05 eV, at a charge of 0. Of the 14 sites that O has, only three were calculated.", "Aligned by the mean electrostatic potential, HSE06's valence-band top lies 0.76 eV below r²SCAN's, and its conduction-band bottom 0.64 eV above r²SCAN's, whose gap is 5.44 eV with the supercell's settings. Unless it is said below, a deep level stays put while those edges move, so its depth changes by that edge's shift.", "The formation energies and levels are from single points in our DFT code with r²SCAN, at the same k-point, on the structures that VASP relaxed: the perfect cell's and the defect's at charges of +3, +2, +1, 0 and −1. The elements' energies are our DFT code's too, as the chemical potentials are. The structures, the spins, the orbitals that decide which states count, the changes in the larger supercell and the relaxation that follows a capture are VASP's. So are r²SCAN's own gap and band edges above, and the energy by which the perfect crystal traps a carrier, which therefore compares only roughly with the energies here. Any other structure's energy is VASP's, plus the two codes' difference at the nearest of those charges.", "With r²SCAN, VASP also relaxed the states that are stable or nearly so in a larger supercell, of 176 atoms whose images lie 13.8 Å apart, and corrected them likewise. That changed their energies by 0.00 eV at +3, −0.12 eV at +2, −0.06 eV at +1, 0.00 eV at 0 and −0.02 eV at −1. The results include those changes, while the structures, the relaxation that follows a capture and any other state's energy are the first cell's. Counting from the valence-band top, the first cell alone gave (+3/+2) at 1.35 eV; (+2/0) at 1.73 eV; (0/−1) at 2.19 eV. Not all of that is settled. A still larger cell might move (+3/+2) by up to as much again, either way.", "At a charge of −1, it has 2 Si at 1.67 Å and 1 La at 2.53 Å, where O had 2 Si at 1.66 Å. At a charge of 0, with one unpaired electron and 69% of the atoms' spin on one N, it has 2 Si at 1.74 Å, where O had 2 Si at 1.66 Å. At a charge of +2, with one unpaired electron and 87% of the atoms' spin on one N and one O, it has 1 O at 1.33 Å and 2 Si at 1.76 to 1.81 Å, where O had 2 Si at 1.66 Å, and lies 0.9 Å off the site, and one Si atom has moved 1.0 Å off its site. At a charge of +3, it has 2 O at 1.38 to 1.47 Å and 1 Si at 1.81 Å, where O had 2 Si at 1.66 Å (of which 1 Si is now 3.10 Å away), and lies 1.6 Å off the site, and 2 O atoms have moved 1.4 to 1.6 Å off their sites.", "At a charge of 0 the defect can capture an electron from the conduction-band bottom, which frees 4.66 eV. The energy that the atoms then give to phonons is too sensitive to the small forces that were left on the initial structure, so it isn't given, and nor is what follows from it. Any error in HSE06's gap passes into these energies.", "Much of the conduction-band bottom lies on La, whose 4f levels r²SCAN misplaces, so the defect's levels are less sure than usual.", "The levels on the other sites are only for information, and are from r²SCAN's energies in the first supercell, counted from HSE06's valence-band top. On O12 it costs 0.92 eV more in mid-gap, and has (+3/+2) at 1.37 eV; (+2/0) at 1.78 eV; (0/−1) at 2.76 eV. On O3 it costs 0.99 eV more in mid-gap, and has (+3/+2) at 0.77 eV; (+2/+1) at 1.62 eV; (+1/0) at 1.83 eV; (0/−1) at 2.94 eV.", "The closed shell at a charge of +1 came out unstable beside a stable open one, from whose structure it wasn't started. So a lower form or spin of it may have been missed, and its energy and levels aren't settled.", "These numbers aren't settled, and are only for information. The charges that came out stable are +3, +2, 0 and −1. With the Fermi level at the valence-band top, the formation energy came out at 0.61 eV at a charge of +1. Counted from the valence-band top, the runs put the level (+2/0) at 1.79 eV.", "N₂ and O₂ are taken as no richer than at 1000 K and 1 bar, and all else is at 0 K. With the Fermi level less than 0.89 eV above the valence-band top, or less than 2.52 eV below the conduction-band bottom, its energy is below zero, so it would form until it had pushed the Fermi level back.", "By this method, the last hole at a charge of +3 is bound hardly more deeply, if at all, than one that traps itself in the perfect crystal, which gains 1.06 eV with its self-interaction avoided. So it may belong or pass to the host, and that charge may not be stable. Its structure at a charge of +1 isn't described here, and may differ by bonds that are broken or made. No charge more positive than +3 was calculated, though it may reach one, so a level may be missing, and the formation energy too high. Only the nearest neighbours are listed, so longer bonds may be left out. An element's sites are numbered in the order in which the structure lists them. HSE06 often makes so wide a gap too narrow, by a few tenths of an eV or, in the widest, by over 2 eV, so levels may lie further from one edge or both than is given, and one just inside the true gap may be missed. The edges' error also passes into the formation energies of charged states, and of those with a shallow or localised carrier."]}, "run_times": {"this_property": ["Our DFT code, r²SCAN single point, 7 runs: from 25 s (44 atoms, 16 k-points) to 2.2 min (88 atoms, 1 k-point, spin-polarised) on 4 vCPUs (Intel Xeon), summing to 8.5 min.", "Our DFT code, HSE06 single point with band energies (44 atoms, 12 k-points, bands at 8 k-points): 15 min on 16 vCPUs (AMD EPYC).", "Our DFT code, r²SCAN single point with band energies (44 atoms, 36 k-points, bands at 4 k-points): 16 s on 16 vCPUs (AMD EPYC).", "Our DFT code, r²SCAN DFPT Γ-point phonons, permittivity and Born charges with their ground state (44 atoms, 16 k-points, further k-points of its own for the field's response): 1.8 min on 16 vCPUs (AMD EPYC).", "pydefect, finite-size charge corrections, 115 runs: 2 to 4 s each on 4 vCPUs, summing to 4.6 min.", "Its runs, timed or not, include those on the perfect crystal, and any on an element, but not those behind its hull of competing phases."]}}